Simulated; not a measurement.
{"formula": "Zr2Pt5Si3", "space_group": "Cmc2_1", "property": "electric field gradients and quadrupole couplings", "method": {"name": "r²SCAN", "program": "dft", "known_error": "These runs use's own PAW data, which differ from the ground state's."}, "notes": ["The gradients are for atoms at rest. Vzz is the tensor's principal value of largest size. A coupling is the size of eQVzz/h, for the isotope's tabulated quadrupole moment Q (Stone, IAEA, INDC(NDS)-0833, 2021). A site's number counts its element's sites in the structure's order.", "Spin–orbit coupling is left out, which can move the gradients at and beside Pt. In our tests it moved some heavy elements' by next to nothing, and Bi's in Bi₂Se₃ by over half."], "caution": "Some of these results are doubtful; see the notes after them.", "structure": {"cell": {"a": 4.118, "b": 23.054, "c": 6.705}, "sites": [["Zr", "4a", 0, 0.0214, 0], ["Zr", "4a", 0, 0.3252, 0.0215], ["Pt", "4a", 0, 0.1078, 0.3138], ["Pt", "4a", 0, 0.1937, 0.8595], ["Pt", "4a", 0, 0.2258, 0.2748], ["Pt", "4a", 0, 0.3809, 0.5268], ["Pt", "4a", 0, 0.4503, 0.1928], ["Si", "4a", 0, 0.1041, 0.6795], ["Si", "4a", 0, 0.2768, 0.5822], ["Si", "4a", 0, 0.4495, 0.8087]], "relaxed_in": "r²SCAN", "starting_structure": "a calculated one from the Alexandria database"}, "values": {"sites": {"Zr1": {"Vzz_1e21_V_per_m2": 3.46, "asymmetry": 0.7, "isotope": "91Zr", "quadrupole_coupling_size_MHz": 14.7, "highest_NQR_line_MHz": 4.1}, "Zr2": {"Vzz_1e21_V_per_m2": 4.83, "asymmetry": 0.55, "isotope": "91Zr", "quadrupole_coupling_size_MHz": 20.6, "highest_NQR_line_MHz": 5.86}, "Pt1": {"Vzz_1e21_V_per_m2": 13.0, "asymmetry": 0.61, "Vzz_axis": "at 71° to its shortest bond (to Si)"}, "Pt2": {"Vzz_1e21_V_per_m2": 5.04, "asymmetry": 0.83, "Vzz_axis": "towards a neighbouring Si"}, "Pt3": {"Vzz_1e21_V_per_m2": 10.2, "asymmetry": 0.3, "Vzz_axis": "at 27° to its shortest bond (to Si)"}, "Pt4": {"Vzz_1e21_V_per_m2": -9.44, "asymmetry": 0.04, "Vzz_axis": "towards a neighbouring Si"}, "Pt5": {"Vzz_1e21_V_per_m2": 14.0, "asymmetry": 0.29, "Vzz_axis": "towards a neighbouring Si"}, "Si1": {"Vzz_1e21_V_per_m2": 2.86, "asymmetry": 0.2}, "Si2": {"Vzz_1e21_V_per_m2": 1.44, "asymmetry": 0.3}, "Si3": {"Vzz_1e21_V_per_m2": 1.73, "asymmetry": 0.55}}}, "ground_state": {"method": "r²SCAN", "program": "dft", "energy_above_hull_meV_per_atom": 57, "magnetic_order": "none"}, "notes_on_the_results": {"notes": ["By Löwdin's projections in the DFT code, Pt1's d orbitals hold 8.94 electrons, and dxy + dx²−y² − (dxz + dyz)/2 − dz² is −0.04, with z along the axis of Vzz; Pt3's d orbitals hold 8.93 electrons, and dxy + dx²−y² − (dxz + dyz)/2 − dz² is −0.01, with z along the axis of Vzz; Pt5's d orbitals hold 8.90 electrons, and dxy + dx²−y² − (dxz + dyz)/2 − dz² is −0.03, with z along the axis of Vzz. These counts move charge from anions to cations, so they compare only between sites with like neighbours, and to about 0.03 electron. A positive imbalance makes Vzz more positive, but uneven p orbitals, which aren't counted, often outweigh it.", "The gradient at Pt1, Pt2, Pt3, Pt4 and Pt5 is what is left of large parts that cancel.", "At Zr1, Zr2, Si1, Si2 and Si3, a coarser mesh of k-points may change the gradient by up to a quarter, or by 0.04 × 10²¹ V/m² where it is small.", "We haven't compared a gradient at Pt1, Pt2, Pt3, Pt4 and Pt5 with measurement, so the known error doesn't cover it.", "Where the asymmetry is near 1, Vzz's sign and axis say little."]}, "run_times": {"this_property": ["r²SCAN single point with electric field gradients (20 atoms, 864 k-points): 64 s on 16 vCPUs (Intel Xeon).", "r²SCAN single point with electric field gradients on a coarser k-mesh as a check (20 atoms, 336 k-points): 3.9 min on 4 vCPUs (Intel Xeon).", "r²SCAN single point (20 atoms, 336 k-points): 73 s on 16 vCPUs (Intel Xeon).", "Together these used 52 vCPU-minutes."]}}